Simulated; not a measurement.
{"formula": "ZrTi3Zn", "space_group": "P-1", "property": "relaxed structure and formation energy", "method": {"name": "r²SCAN", "program": "dft", "known_error": "On alloys and other crystals with few anions or none in our tests, it missed measured formation enthalpies by 0.05 eV per atom and volumes by 1.5% on average. Its competing phases and elements may have used any of our builds. Put on one zero, their energies agreed within 0.13 meV per atom in nine of ten, but about one magnetic run in fifty ended in another state."}, "notes": ["A learned potential took the relaxation's first steps, and DFT finished it. No distortion of lower symmetry was looked for, except any that an order of spins or orbitals brings, so the crystal may be unstable against one.", "The hull is built from a list of measured and predicted phases of these elements, in the same method. Most of those were relaxed by a learned potential and then loosely by DFT, which in a few left the potential's cell as it was.", "In our tests the cohesive energies of 22 transition metals missed by 0.4 eV per atom on average, and a compound carries its elements' errors in proportion.", "The states at the Fermi level are averaged over about 0.1 eV.", "A label such as Ti1 counts that element's sites, in the structure's order.", "The formation energy is relative to ω-Zr (lower in r²SCAN than its usual form), ω-Ti (lower in r²SCAN than its usual form) and hcp Zn.", "Our list of phases has no other structure of this formula, so none was compared."], "caution": "Some of these results are doubtful; see the notes after them.", "structure": {"cell": {"a": 5.265, "b": 5.298, "c": 6.926, "alpha": 74.07, "beta": 73.59, "gamma": 86.78}, "sites": [["Zr", "2i", 0.4325, 0.1779, 0.1478], ["Ti", "2i", 0.1846, 0.8454, 0.596], ["Ti", "2i", 0.1855, 0.6107, 0.3007], ["Ti", "2i", 0.3376, 0.309, 0.6547], ["Zn", "1a", 0, 0, 0], ["Zn", "1c", 0, 0.5, 0]], "relaxed_in": "r²SCAN", "before_relaxation": {"source": "a calculated one from the Alexandria database", "space_group": "P-1", "cell": {"a": 5.267, "b": 5.318, "c": 6.961, "alpha": 74.25, "beta": 73.4, "gamma": 86.95}, "sites": [["Zr", "2i", 0.433, 0.1759, 0.1492], ["Ti", "2i", 0.1833, 0.8448, 0.5953], ["Ti", "2i", 0.1883, 0.6105, 0.299], ["Ti", "2i", 0.3365, 0.3089, 0.6515], ["Zn", "1a", 0, 0, 0], ["Zn", "1c", 0, 0.5, 0]]}}, "values": {"formation_energy_eV_per_atom": -0.055, "energy_above_hull_meV_per_atom": 74, "cohesive_energy_eV_per_atom": 4.3, "band_gap_eV": 0.0, "states_at_fermi_level_per_eV_per_atom": 1.07, "unenhanced_sommerfeld_coefficient_mJ_per_K2_per_mol_of_atoms": 2.52, "density_g_per_cm3": 5.6, "volume_Å3_per_atom": 17.82, "magnetic_order": "antiferromagnetic", "kind_of_order_is_decided_in_this_method": false, "net_moment_μB_per_formula_unit": 0.0, "dimensions_of_bonding": 3, "is_polar": false, "nearest_neighbours_Å": {"Zn–Zn": 2.65, "Ti–Ti": 2.67, "Zr–Ti": 2.88}, "neighbours": {"Zr": "8 Ti at 2.88 to 3.47 Å, 4 Zn at 3.01 to 3.28 Å and 2 Zr at 3.07 and 3.46 Å", "Ti1": "6 Ti at 2.67 to 2.99 Å, 2 Zn at 2.82 and 3.01 Å and 3 Zr (1 at 3.02, 1 at 3.07 and 1 at 3.22 Å)", "Ti2": "6 Ti at 2.67 to 2.99 Å, 2 Zn at 2.74 and 2.85 Å and 3 Zr (1 at 2.88 and 2 at 3.12 Å)", "Ti3": "7 Ti at 2.69 to 2.86 Å, 2 Zn at 2.71 and 2.94 Å and 2 Zr at 2.94 and 3.47 Å", "Zn1": "2 Zn at 2.65 Å, 6 Ti (2 at 2.71, 2 at 2.85 and 2 at 3.01 Å) and 4 Zr (2 at 3.03 and 2 at 3.06 Å) [icosahedron]", "Zn2": "2 Zn at 2.65 Å, 6 Ti (2 at 2.74, 2 at 2.82 and 2 at 2.94 Å) and 4 Zr (2 at 3.01 and 2 at 3.28 Å) [icosahedron]"}, "lowest_mixture_of_other_formulas": [{"formula": "Ti", "share_of_atoms": 0.6}, {"formula": "ZrZn", "space_group": "Pm-3m", "share_of_atoms": 0.4, "formation_energy_eV_per_atom": -0.322, "structure_is_from": "the Materials Project"}], "energy_above_that_mixture_meV_per_atom": 74}, "notes_on_the_results": {"notes": ["The magnetic order is undecided, since the lowest states are too close to rank with confidence. DFT often gives a metal weak moments that the real one lacks, so this one's may not be real."]}, "run_times": {"relaxation_and_ground_state": ["The learned potential PET-MAD, first guess at the structure, which DFT may not use (10 atoms): 17 s on 4 vCPUs (AMD EPYC).", "r²SCAN single point (10 atoms, 60 k-points, spin-polarised): 71 s on 4 vCPUs (Intel Xeon).", "r²SCAN single point, 19 runs: from 5 s (10 atoms, 240 k-points, light settings) to 2.0 min (10 atoms, 560 k-points, spin-polarised) on 16 vCPUs, summing to 8.8 min.", "r²SCAN relaxation (10 atoms, 245 k-points, 8 steps): 45 s on 16 vCPUs (Intel Xeon).", "r²SCAN single point with band energies (10 atoms, 560 k-points, bands at 725 k-points, spin-polarised): 95 s on 16 vCPUs (AMD EPYC).", "Together these used 3.1 vCPU-hours."]}}